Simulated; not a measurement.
{"formula": "Eu2Ti2O7", "space_group": "Fd-3m", "property": "refractive index and optical absorption", "method": {"name": "r²SCAN by independent particles, moved to HSE06's gap, without excitons, local fields, phonons or spin–orbit coupling", "program": "dft", "known_error": "We have no test on magnets, and in our tests on 54 other crystals with direct gaps over 1.2 eV, it missed the refractive index measured below the gap by 3% on average."}, "notes": ["Spin–orbit coupling, which is left out, splits a partly filled f shell, and may change the gap and this spectrum markedly.", "The onsets share the error of HSE06's gap. We have no test on trivalent europium, whose empty 4f level may set the gap, and in our tests on three chalcogenides of divalent europium, whose gaps start from 4f levels, HSE06 was 1 to 1.5 eV narrower than the measured gap.", "The remaining notes are on the crystal's structure and ground state.", "r²SCAN puts Eu's filled 4f levels too high, which narrows the gap of a compound of divalent Eu or closes it, and its volume can be 5% too small. It also binds trivalent Eu too weakly, by about 0.6 eV for each Eu atom beyond its usual error, in our test against measurement.", "Beside the open 4f shell of trivalent Ce, Eu or Yb, the gap in r²SCAN usually opens at the 4f levels, and was 4 to 8 times too narrow in our tests on five oxides.", "r²SCAN can choose the wrong magnetic order, or give one to a crystal that really has none."], "caution": "Some of these results are doubtful; see the notes after them.", "structure": {"origin_choice": 2, "cell": {"a": 10.201}, "sites": [["Eu", "16c", 0, 0, 0], ["Ti", "16d", 0.5, 0.5, 0.5], ["O", "8a", 0.125, 0.125, 0.125], ["O", "48f", 0.4234, 0.125, 0.125]], "relaxed_in": "r²SCAN", "starting_structure": "a measured one from the Crystallography Open Database"}, "values": {"refractive_index_at_long_wavelengths": 2.18, "electronic_permittivity": 4.74, "refractive_index_at_589_nm": 2.25, "abbe_number": 20, "onset_of_direct_absorption_at_1_per_μm_eV": 3.34, "onset_above_band_gap_eV": 0.2, "onset_of_direct_absorption_at_10_per_μm_eV": 3.4, "direct_absorption_at_589_nm_per_μm": 0, "efficiency_of_an_ideal_solar_cell_0.5_μm_thick_by_direct_absorption_percent": 2.1}, "ground_state": {"method": "r²SCAN", "program": "dft", "energy_above_hull_meV_per_atom": 0, "magnetic_order": "ferromagnetic"}, "notes_on_the_results": {"notes": ["Every transition is moved up by 2.70 eV, which makes the least direct gap 3.14 eV, as in HSE06. That is also its band gap.", "The transition across r²SCAN's least direct gap, at Γ, is forbidden or nearly so: its Kane energy 2|p|²/m is under 0.01 eV. The first transition at that point whose mean Kane energy is 1 eV or more lies 2.42 eV higher.", "Up to 10 eV, the mean ε₂, smoothed, has peaks of 2.1 at 3.5 eV, 1.5 at 3.9 eV, 1.8 at 4.6 eV and 7.1 at 7.2 eV.", "Sunlight (AM1.5G) offers 1.2 mA/cm² above the band gap of 3.14 eV, of which a film 500 nm thick on a mirror, with no reflection at its front, absorbs 0.8. With only the radiative loss of a perfect absorber with that gap, a film's efficiency would be 2.1%. That is as uncertain as the absorption near the edge.", "The shift exceeds the gap that it corrects, so the strength of the absorption near the edge is uncertain. Where that absorption is strong, the index is uncertain too, even at long wavelengths. In a magnet one shift for all transitions is crude, and those within an ion's own shell, which colour many such crystals, are missing. r²SCAN misplaces the f levels of Eu, so the transitions from or to them are unreliable.", "The remaining notes are on the crystal's structure and ground state.", "Its Eu has a moment of about 6 μB, which marks it as trivalent, or nearly so. The real trivalent ion has no moment in its ground state, since its orbital moment, which is left out here, cancels its spin. r²SCAN also puts its one empty majority-spin 4f level at or just above the Fermi level, which closes any real gap or makes it far too narrow."]}, "run_times": {"this_property": ["HSE06 single point with band energies (22 atoms, 3×3×3 k-mesh, bands at 3 k-points, spin-polarised): 54 s on 16 vCPUs (AMD EPYC).", "r²SCAN single point with independent-particle optics, 2 runs (22 atoms, 6×6×6 k-mesh, spin-polarised): 43 s (1 k-point for the optics, 94 empty bands) and 4.0 min (129 empty bands) on 16 vCPUs (AMD EPYC).", "Together these used 90 vCPU-minutes."]}}